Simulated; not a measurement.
{"formula": "ScCo2Ge4", "space_group": "Pnma", "property": "electric field gradients and quadrupole couplings", "method": {"name": "r²SCAN", "program": "dft", "known_error": "In our tests on 74 crystals, 83 quadrupole couplings of various elements lay typically 10% from the measured ones, and within 25% four times in five, though small ones can be far off."}, "notes": ["The gradients are for atoms at rest. Vzz is the tensor's principal value of largest size. A coupling is the size of eQVzz/h, for the isotope's tabulated quadrupole moment Q (Stone, IAEA, INDC(NDS)-0833, 2021). A site's number counts its element's sites in the structure's order.", "The remaining notes are on the crystal's structure and ground state.", "r²SCAN puts the magnetic metals Cr, Fe and Co too low in energy beside many of their compounds, so one that has been made can seem unstable, most of all where that element is among its competing phases."], "values": {"sites": {"Sc": {"Vzz_1e21_V_per_m2": 1.82, "asymmetry": 0.37, "Vzz_axis": "at 55° to its shortest bond (to Ge)", "isotope": "45Sc", "quadrupole_coupling_size_MHz": 9.7, "highest_NQR_line_MHz": 2.05}, "Co1": {"Vzz_1e21_V_per_m2": -2.04, "asymmetry": 0.66, "isotope": "59Co", "quadrupole_coupling_size_MHz": 20.8, "highest_NQR_line_MHz": 4.25}, "Co2": {"Vzz_1e21_V_per_m2": 2.69, "asymmetry": 0.64, "isotope": "59Co", "quadrupole_coupling_size_MHz": 27.3, "highest_NQR_line_MHz": 5.59}, "Ge1": {"Vzz_1e21_V_per_m2": -4.03, "asymmetry": 0.45, "isotope": "73Ge", "quadrupole_coupling_size_MHz": 19.1, "highest_NQR_line_MHz": 3.13}, "Ge2": {"Vzz_1e21_V_per_m2": 11.5, "asymmetry": 0.35, "isotope": "73Ge", "quadrupole_coupling_size_MHz": 54.3, "highest_NQR_line_MHz": 8.96}, "Ge3": {"Vzz_1e21_V_per_m2": 4.95, "asymmetry": 0.3, "isotope": "73Ge", "quadrupole_coupling_size_MHz": 23.4, "highest_NQR_line_MHz": 3.88}, "Ge4": {"Vzz_1e21_V_per_m2": 11.0, "asymmetry": 0.23, "isotope": "73Ge", "quadrupole_coupling_size_MHz": 52.0, "highest_NQR_line_MHz": 8.63}}}, "structure": {"cell": {"a": 16.304, "b": 3.892, "c": 6.454}, "sites": [["Sc", "4c", 0.1422, 0.25, 0.0043], ["Co", "4c", 0.2122, 0.25, 0.4804], ["Co", "4c", 0.466, 0.25, 0.2498], ["Ge", "4c", 0.0654, 0.25, 0.525], ["Ge", "4c", 0.302, 0.25, 0.7744], ["Ge", "4c", 0.3198, 0.25, 0.1968], ["Ge", "4c", 0.4682, 0.25, 0.6271]], "relaxed_in": "r²SCAN", "starting_structure": "a calculated one from the Alexandria database"}, "ground_state": {"method": "r²SCAN", "program": "dft", "energy_above_hull_meV_per_atom": 33, "magnetic_order": "none"}, "notes_on_the_results": {"notes": ["At Co1, Co2, Ge1, Ge2, Ge3 and Ge4, a coarser mesh of k-points may change the gradient by up to a quarter, or by 0.04 × 10²¹ V/m² where it is small."]}, "run_times": {"this_property": ["r²SCAN single point with electric field gradients, 2 runs (28 atoms): 26 s (140 k-points) and 71 s (240 k-points) on 16 vCPUs (Intel Xeon)."]}}